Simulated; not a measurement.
{"formula": "BaNi4O8", "space_group": "R-3m", "property": "dielectric response", "method": {"name": "r²SCAN+U (U = 2.4 eV on Ni) finite displacements for the vibrations and the Born charges, by forces and Berry phases, and HSE06 perturbation theory for the electronic permittivity, at 0 K, in its magnetic order and averaged over that order's domains", "program": "dft", "known_error": "In our tests of this method on magnetic insulators in which HSE06 gave a value, most of them with a U, the electronic permittivity was typically 5% from the measured one (12 crystals, whose mean errors reached 10%), and the static one typically 7% (15, many measured at room temperature, whose mean errors reached 21%)."}, "notes": ["Perturbation theory here doesn't take r²SCAN with spin, so the electronic permittivity is HSE06's, on the same structure.", "The indices and the reflectance, at normal incidence, hold well below the gap and above the vibrations, and the polarisability is by Clausius and Mossotti's relation. A single permittivity is a mean over directions, and the single index and the reflectance follow from the mean electronic permittivity. The principal indices are listed lowest first, and the birefringence is their spread.", "Tensors have x along a and y in the plane of a and b, and a Born tensor is that of the atom at its site's listed position, with a row for each direction of the field. An element's sites are numbered in the structure's order.", "The listed frequencies are harmonic, at Γ and transverse, with each degenerate set given once. Stability away from Γ wasn't calculated.", "The remaining notes are on the crystal's structure and ground state.", "In our tests on oxides of divalent Mn or Ni, the gap in r²SCAN with a U was mostly too narrow, by up to 1.8 eV.", "r²SCAN+U can choose the wrong magnetic order, or give one to a crystal that really has none."], "caution": "Some of these results are doubtful; see the notes after them.", "structure": {"cell": {"a": 5.674, "c": 19.098}, "sites": [["Ba", "3a", 0, 0, 0], ["Ni", "3b", 0, 0, 0.5], ["Ni", "9d", 0.5, 0, 0.5], ["O", "6c", 0, 0, 0.2167], ["O", "18h", 0.1565, 0.8435, 0.1151]], "relaxed_in": "r²SCAN+U (U = 2.4 eV on Ni)", "starting_structure": "a calculated one from the Materials Project"}, "values": {"static_permittivity": 10.6, "electronic_permittivity": 5.71, "ionic_permittivity": 4.94, "refractive_index": 2.39, "principal_refractive_indices": [1.703, 2.667, 2.667], "birefringence": 0.963, "reflectance_below_the_gap": 0.168, "electronic_polarisability_Å3_per_formula_unit": 25.9, "static_permittivity_tensor": [[12.9, 0, 0], [0, 12.9, 0], [0, 0, 6.18]], "electronic_permittivity_tensor": [[7.11, 0, 0], [0, 7.11, 0], [0, 0, 2.9]], "born_charges_e": [{"site": "Ba", "mean": 2.82, "tensor": [[1.74, 0, 0], [0, 1.74, 0], [0, 0, 4.98]]}, {"site": "Ni1", "mean": 1.95, "tensor": [[2.62, 0, 0], [0, 2.62, 0], [0, 0, 0.6]]}, {"site": "Ni2", "mean": 2.73, "tensor": [[2.32, 0, 0], [0, 5.32, -0.89], [0, -0.3, 0.54]]}, {"site": "O1", "mean": -1.62, "tensor": [[-2.25, 0, 0], [0, -2.25, 0], [0, 0, -0.36]]}, {"site": "O2", "mean": -1.62, "tensor": [[-1.38, -0.88, 0.06], [-0.88, -2.4, -0.04], [-0.1, 0.06, -1.08]]}], "infrared_active_frequencies_cm-1": [65, 152, 190, 252, 272, 393, 429, 517, 532, 539, 547, 580, 610, 650], "permittivity_that_each_adds": [1.53, 0.98, 0.0, 0.05, 0.04, 0.14, 0.02, 0.66, 1.3, 0.0, 0.04, 0.01, 0.12, 0.05], "other_optical_frequencies_cm-1": [263, 411, 438, 453, 483, 500, 532, 570, 583, 590], "highest_polar_longitudinal_frequency_cm-1": 670}, "ground_state": {"method": "r²SCAN+U", "program": "dft", "energy_above_hull_meV_per_atom": 48, "magnetic_order": "antiferromagnetic"}, "notes_on_the_results": {"notes": ["Of the 4.94 that the ions add to the mean permittivity, 1.53 comes from the vibration at 65 cm⁻¹ (kinetic energy 72% Ba and 19% Ni), 1.30 from that at 532 cm⁻¹ (69% O and 31% Ni) and 0.98 from that at 152 cm⁻¹ (71% Ba, 18% Ni and 11% O). The polar vibrations' mean frequency, weighted by what each adds and taken over inverse squares, is 109 cm⁻¹.", "The lowest optical vibration's kinetic energy is 72% Ba and 19% Ni, and the highest one's 63% O and 37% Ni.", "Where the gap without exact exchange is narrow or closed, as it is here, HSE06's electronic permittivity can be far off.", "The structure's symmetry forbids piezoelectricity.", "For comparison, the crystal was relaxed again and calculated wholly in PBEsol, with a U of 6.2 eV on Ni. Its volume there is 0.7% smaller. That gives a mean electronic permittivity of 6.51 and a static one of 11.2, with the lowest vibration at 68 cm⁻¹. That relaxation, and any run in PBEsol with phonons or Berry phases, count in this record's times, but not in its values."]}, "run_times": {"this_property": ["r²SCAN+U finite-difference Γ-point phonons with their ground state (26 atoms, 120 k-points, spin-polarised): 79 min on 16 vCPUs (AMD EPYC).", "r²SCAN+U single point with Berry-phase polarisation, 24 runs (26 atoms, 196 k-points, spin-polarised): 2.9 to 15 min each on 16 vCPUs, summing to 2.9 h.", "HSE06 single point (26 atoms, 30 k-points, spin-polarised): 7.8 min on 16 vCPUs (AMD EPYC).", "HSE06 DFPT permittivity and Born charges with their ground state (26 atoms, 30 k-points, spin-polarised): 62 min on 32 vCPUs (AMD EPYC).", "PBEsol+U single point, 2 runs (26 atoms, 30 k-points, spin-polarised): 26 to 28 s each on 4 vCPUs (AMD EPYC).", "PBEsol+U single point, 2 runs (26 atoms, spin-polarised): 36 s (120 k-points) and 68 s (128 k-points) on 16 vCPUs.", "PBEsol+U search for the lowest filling of the orbitals (26 atoms, 9 k-points, spin-polarised, light settings): 2.1 min on 4 vCPUs (AMD EPYC).", "PBEsol+U relaxation (26 atoms, 60 k-points, spin-polarised, 6 steps): 83 s on 16 vCPUs (AMD EPYC).", "PBEsol+U single point with band energies, 3 runs (26 atoms, 120 k-points, spin-polarised): from 56 s (bands at 31 k-points) to 68 s (bands at 11 k-points) on 16 vCPUs (AMD EPYC), summing to 3.1 min.", "PBEsol+U DFPT Γ-point phonons, permittivity and Born charges with their ground state (26 atoms, 120 k-points, 240-point k-mesh for the field's response in a reduced basis, spin-polarised): 2.2 h on 32 vCPUs (AMD EPYC).", "Together these used 176 vCPU-hours."]}}